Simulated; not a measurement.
{"formula": "FeCoP2", "space_group": "P2_1/m", "property": "Mössbauer parameters", "of": {"nucleus": "57Fe"}, "method": {"name": "r²SCAN", "program": "dft", "known_error": "In our tests its isomer shifts missed 37 measured ones by 0.07 mm/s on average, and its splittings were typically a quarter off, but far more in FeSi, FeP and FeSe and where d orbitals are nearly degenerate."}, "notes": ["The parameters are for atoms at rest. Velocities are for the γ ray of 14.41 keV. The splitting has the sign of eQVzz, for the excited level's tabulated quadrupole moment Q of +160 mb (Stone, IAEA, INDC(NDS)-0833, 2021).", "The isomer shift is against α-iron, at room temperature, from the density at the nucleus by a straight line that is fitted to the measured shifts of 37 sites.", "The remaining notes are on the crystal's structure and ground state.", "r²SCAN puts the magnetic metals Cr, Fe and Co too low in energy beside many of their compounds, so one that has been made can seem unstable, most of all where that element is among its competing phases."], "values": {"sites": {"Fe": {"isomer_shift_mm_per_s": 0.2, "quadrupole_splitting_mm_per_s": -0.42, "Vzz_1e21_V_per_m2": -2.33, "asymmetry": 0.78, "Vzz_axis": "along c"}}}, "structure": {"cell": {"a": 4.986, "b": 3.214, "c": 5.582, "beta": 90.13}, "sites": [["Fe", "2e", -0.0018, 0.25, 0.2981], ["Co", "2e", 0.4978, 0.25, 0.2037], ["P", "2e", 0.183, 0.25, 0.924], ["P", "2e", 0.6971, 0.25, 0.5794]], "relaxed_in": "r²SCAN", "starting_structure": "a calculated one from the Open Quantum Materials Database"}, "ground_state": {"method": "r²SCAN", "program": "dft", "energy_above_hull_meV_per_atom": 5, "magnetic_order": "none"}, "notes_on_the_results": {"notes": ["By Löwdin's projections, Fe's d orbitals hold 7.14 electrons, and dxy + dx²−y² − (dxz + dyz)/2 − dz² is −0.03, with z along the axis of Vzz. These counts move charge from anions to cations, so they compare only between sites with like neighbours, and to about 0.03 electron. A positive imbalance makes Vzz more positive, but uneven p orbitals, which aren't counted, often outweigh it."]}, "run_times": {"this_property": ["r²SCAN single point with electric field gradients, 2 runs (8 atoms): 18 s (2,016 k-points) and 34 s (4,320 k-points) on 16 vCPUs (AMD EPYC).", "r²SCAN single point (8 atoms, 924 k-points): 11 s on 16 vCPUs (AMD EPYC).", "Together these used 17 vCPU-minutes."]}}